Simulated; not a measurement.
{"formula": "Cs2SrV4O12", "space_group": "P4/mmm", "property": "surface energy and band edges", "of": {"face": "(0 0 1)", "termination": "half a plane of Cs2Sr, with 4 O at 1.46 Å beneath it as cut"}, "method": {"name": "r²SCAN on a slab, with HSE06 for the band edges that are marked so", "program": "dft", "known_error": "In our tests on ten faces, ionisation energies were on average 0.4 eV off in HSE06 and 0.8 in r²SCAN, and up to 1.1 and 1.7 too low (MgO), and seven faces' affinities 0.3 and 0.4 eV off on average, and up to 0.9 and 1.2; the surface energy is untested."}, "notes": ["The band edges are the crystal's own, and leave out the face's states in the gap.", "The cut leaves half of one plane on each side, and a face that ends in a whole plane can have very different values.", "The cut breaks 19.1 Cs–O (3.22 to 3.38 Å) and 6.4 Sr–O (2.62 Å) bonds per nm², for the two new faces together.", "The slab is bare and stoichiometric. A learned potential (PET-OMat) chose its cut and starting positions, from which r²SCAN relaxed it, with its middle held. A reconstruction may have been missed.", "The remaining notes are on the crystal's structure and ground state.", "In a chromate or an alkali metal's vanadate, the gap in r²SCAN can be too wide, as four were by 15 to 23% in our tests."], "caution": "Some of these results are doubtful; see the notes after them.", "structure": {"cell": {"a": 7.922, "c": 5.612}, "sites": [["Cs", "2e", 0, 0.5, 0.5], ["Sr", "1b", 0, 0, 0.5], ["V", "4j", 0.2773, 0.2773, 0], ["O", "4n", 0.2371, 0.5, 0], ["O", "8r", 0.1938, 0.1938, 0.2402]], "relaxed_in": "r²SCAN", "starting_structure": "a measured one from the Crystallography Open Database", "slab": {"atoms": 114, "thickness_A": 16.8, "surface_cell": {"a": 7.92, "b": 15.84, "gamma": 90.0}}}, "values": {"surface_energy_J_per_m2": 0.34, "ionisation_energy_eV": 6.02, "electron_affinity_eV": 2.99, "ionisation_energy_hse06_eV": 6.78, "electron_affinity_hse06_eV": 2.55, "gap_at_face_eV": 2.47, "filled_surface_states_above_valence_top_eV": 0.56, "tensile_surface_stress_averaged_over_directions_N_per_m": -1.2, "outer_atoms_move_out_from_slab_middle_A": {"Cs": {"least": -0.28, "greatest": -0.18}, "Sr": -2.0}}, "ground_state": {"method": "r²SCAN", "program": "dft", "energy_above_hull_meV_per_atom": 0, "magnetic_order": "none"}, "notes_on_the_results": {"notes": ["Relaxing moves Sr atoms by up to 2.0 Å, so the values are of a face that has rearranged, and may no longer end as it was cut.", "The surface energy isn't converged with thickness: a thinner slab gives 0.4 J/m²."]}, "run_times": {"this_property": ["The learned potential PET-OMat, first guess at the structure, which DFT may not use (19 atoms): 13 s on 4 vCPUs (Intel Xeon).", "The learned potential PET-OMat, screening and relaxations of candidate slabs, 3 runs (at most 128 atoms): from 3.7 min (1 face) to 13 min (13 faces) on 16 vCPUs, summing to 21 min.", "r²SCAN relaxation in a fixed cell, 6 runs (cell with vacuum): from 23 s (76 atoms, 6 k-points, 6 steps) to 2.5 min (114 atoms, 6 k-points, 8 steps) on 16 vCPUs, summing to 9.7 min.", "r²SCAN single point, 9 runs: from 12 s (38 atoms, 30 k-points) to 74 s (114 atoms, 6 k-points, cell with vacuum) on 16 vCPUs, summing to 5.3 min.", "r²SCAN single point, 2 runs: 21 s (19 atoms, 40 k-points) and 40 s (38 atoms, 24 k-points) on 4 vCPUs (Intel Xeon).", "r²SCAN single point with band energies, 3 runs (cell with vacuum): from 2.2 min (114 atoms, 6 k-points, bands at 14 k-points) to 5.2 min (133 atoms, 4 k-points, bands at 12 k-points) on 16 vCPUs (Intel Xeon), summing to 10 min.", "r²SCAN single point with band energies, 2 runs (19 atoms, bands at 1 k-point): 8 s (16 k-points) and 9 s (36 k-points) on 4 vCPUs (Intel Xeon).", "HSE06 single point (19 atoms, 16 k-points): 12 s on 16 vCPUs (AMD EPYC).", "HSE06 single point, 2 runs (76 atoms, cell with vacuum): 77 s (4 k-points) and 1.8 min (2 k-points) on 16 vCPUs.", "Together these used 13 vCPU-hours.", "These runs were for 3 cuts of its faces together."]}}